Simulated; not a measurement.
{"formula": "HfCo4Pd", "space_group": "F-43m", "property": "plasma frequency and Fermi velocity", "method": {"name": "r²SCAN", "program": "The DFT code and BoltzTraP2 26.3.1", "known_error": "In our tests on 28 metals, its plasma frequencies missed the measured ones by 13% in the median and were mostly too high, most of all in the magnets Fe and FeSn, at 1.7 and 2.6 times the measured."}, "notes": ["BoltzTraP2 interpolated the bands from 104 irreducible k-points. The sums over the Fermi surface are at 300 K, without spin–orbit coupling. The plasma frequency is Drude's, unscreened. All electrons are taken to have one mean free path λ, which isn't calculated. Correlations that make electrons heavier are left out.", "These are the figures of the magnetic order that is given, and can change much with that order.", "The remaining notes are on the crystal's structure and ground state.", "r²SCAN puts the magnetic metals Cr, Fe and Co too low in energy beside many of their compounds, so one that has been made can seem unstable, most of all where that element is among its competing phases.", "r²SCAN can give a metal moments that are too large, or that the real one lacks, and can choose the wrong order."], "values": {"plasma_frequency_eV": 3.74, "rms_fermi_velocity_1e5_m_per_s": 2.5, "resistivity_times_mean_free_path_1e-16_ohm_m2": 12.1, "spin_polarisation_of_current_percent": 52}, "structure": {"cell": {"a": 6.775}, "sites": [["Hf", "4a", 0, 0, 0], ["Co", "16e", 0.6252, 0.6252, 0.6252], ["Pd", "4c", 0.25, 0.25, 0.25]], "relaxed_in": "r²SCAN", "starting_structure": "a calculated one from the Alexandria database"}, "ground_state": {"method": "r²SCAN", "program": "dft", "energy_above_hull_meV_per_atom": 70, "magnetic_order": "ferromagnetic"}, "notes_on_the_results": {"notes": ["The mean plasma frequency is 3.26 eV for the majority spin and 1.83 eV for the minority spin, which add in squares. In these sums the two spins have 0.18 and 0.93 states per eV and atom, with root-mean-square velocities of 5.34 and 1.34 × 10⁵ m/s. With one relaxation time, the current's spin polarisation is 52%, in favour of the majority spin."]}, "run_times": {"this_property": ["r²SCAN single point with band energies, 2 runs (6 atoms, 11×11×11 k-mesh, spin-polarised): 21 s (bands at 45 k-points) and 29 s (bands at 104 k-points) on 4 vCPUs (AMD EPYC).", "r²SCAN single point with band energies (6 atoms, 11×11×11 k-mesh, bands at 320 k-points, spin-polarised): 30 s on 16 vCPUs (AMD EPYC).", "BoltzTraP2, band interpolation and Boltzmann transport, 2 runs (6 atoms, 13 bands): 15 s (45 irreducible k-points) and 16 s (104 irreducible k-points) on 4 vCPUs (AMD EPYC).", "Together these used 13 vCPU-minutes."]}}